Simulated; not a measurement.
{"series": "A vacancy on O's site in monoclinic ZrO2, at 4e (0.0506, 0.7425, 0.5215), at each charge, as a scatterer of heat", "what_changes": "the charge", "about": "These values are gathered from the members' own records, and the series may have further members that aren't given here. A pair of members is compared in the methods that have both. The methods disagree on it if two put it in opposite orders, each by more than any stated margin, and it's otherwise too close to tell if one is within that margin. Signs are counted likewise. A percentage is null where the mean size is within the margin. Agreement between methods doesn't show that they're right.", "quantities": [{"quantity": "the thermal resistivity that 1e20 defects per cm³ add at 300 K, in m K/kW", "methods_and_checks": ["Each value is from VASP's force constants in that method, our T-matrix for one defect, and phono3py's Boltzmann equation, with our own sum over the three lowest branches. HSE06 and PBEsol take part of their force constants from r²SCAN, so the three aren't independent. Scattering by free carriers is left out, and for dopants that give them the measured added resistivity is typically four times r²SCAN's. For other impurities r²SCAN's is typically off by a factor of 1.6, either way. Both missed our pass mark of 1.5. Defects nearly always lower the conductivity, so the tally of signs says little here."], "members": [{"member": "a charge of +2", "r²SCAN": 17.7, "HSE06": 19.1, "PBEsol": 17.8}, {"member": "a charge of 0", "r²SCAN": 4.23, "HSE06": 3.94, "PBEsol": 4.04}], "agreement": {"all methods": {"on_each_member's_sign": {"agree": 2, "disagree": 0}, "on_each_pair's_order": {"agree": 1, "disagree": 0}}, "HSE06 against r²SCAN": {"on_each_member's_sign": {"agree": 2, "disagree": 0}, "on_each_pair's_order": {"agree": 1, "disagree": 0}, "mean_difference": 0.555, "mean_absolute_difference_as_percent_of_the_mean_size": 7.7, "mean_absolute_difference_in_changes_between_members_as_percent_of_their_mean_size": 12.5}, "PBEsol against r²SCAN": {"on_each_member's_sign": {"agree": 2, "disagree": 0}, "on_each_pair's_order": {"agree": 1, "disagree": 0}, "mean_difference": -0.045, "mean_absolute_difference_as_percent_of_the_mean_size": 1.3, "mean_absolute_difference_in_changes_between_members_as_percent_of_their_mean_size": 2.2}}}, {"quantity": "the fall in the conductivity, as a mean over directions, at 300 K with 1e20 defects per cm³, in per cent", "methods_and_checks": ["Each value is from VASP's force constants in that method, our T-matrix for one defect, and phono3py's Boltzmann equation, with our own sum over the three lowest branches. HSE06 and PBEsol take part of their force constants from r²SCAN, so the three aren't independent. Scattering by free carriers is left out, and for dopants that give them the measured added resistivity is typically four times r²SCAN's. For other impurities r²SCAN's is typically off by a factor of 1.6, either way. Both missed our pass mark of 1.5. Defects nearly always lower the conductivity, so the tally of signs says little here."], "members": [{"member": "a charge of +2", "r²SCAN": 16.1, "HSE06": 17.0, "PBEsol": 16.2}, {"member": "a charge of 0", "r²SCAN": 4.4, "HSE06": 4.0, "PBEsol": 4.2}], "agreement": {"margin": 1.0, "all methods": {"on_each_member's_sign": {"agree": 2, "disagree": 0}, "on_each_pair's_order": {"agree": 1, "disagree": 0}}, "HSE06 against r²SCAN": {"on_each_member's_sign": {"agree": 2, "disagree": 0}, "on_each_pair's_order": {"agree": 1, "disagree": 0}, "mean_difference": 0.25, "mean_absolute_difference_as_percent_of_the_mean_size": 6.3, "mean_absolute_difference_in_changes_between_members_as_percent_of_their_mean_size": 11.1}, "PBEsol against r²SCAN": {"on_each_member's_sign": {"agree": 2, "disagree": 0}, "on_each_pair's_order": {"agree": 1, "disagree": 0}, "mean_difference": -0.05, "mean_absolute_difference_as_percent_of_the_mean_size": 1.5, "mean_absolute_difference_in_changes_between_members_as_percent_of_their_mean_size": 2.6}}}]}